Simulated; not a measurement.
{"fragment": "NO", "formula": "NO", "face": "RuAl(110)", "about": "Part of a network of reactions for the thermal atomic layer deposition of RuAl on itself. The slab was cut from the crystal at rev-vdW-DF2's lattice (a = 2.993 Å), and is 6.3 Å thick, with its lowest 50% of atoms held and Al and Ru outermost. In rev-vdW-DF2 its surface energy is 42% above that of the lowest face that was tried, (100), at chemical potentials midway between those of the film's equilibria with its two neighbouring solids. In rev-vdW-DF2's tests of this slab with Cl, CO and an adatom, a finer k-mesh than the energies' moved an energy of adsorption by up to 0.007 eV (0.4%), a wider cell (where the site was the same) by 0.01 eV (0.6%), and more held layers by 0.05 eV (2.7%), where the percentages are of those energies' mean size. The clean slab has no moment in rev-vdW-DF2, but r²SCAN+rVV10 has a magnetic state that is 1 meV an atom lower, which isn't used.", "method": "Plane-wave PAW DFT. rev-vdW-DF2 made the structures and vibrations, from starts that learned potentials proposed, and r²SCAN+rVV10, optB88-vdW and RPBE are single points on those structures. optB88-vdW is close kin to rev-vdW-DF2, so their agreement shows little, and RPBE has no dispersion, so it binds large fragments too weakly. A star marks what is adsorbed. Each fragment is alone in its cell on a clean face, where a film that grows is crowded and rough. Energies are electronic, with no zero-point energy unless they say so. The slab is Al32Ru32, with its lowest 32 atoms held, in a cell of 1.01 nm² by 22.5 Å, with a dipole correction. Its k-mesh is 2×2 shifted for structures and 3×3 for energies, which are extrapolated from a Gaussian smearing of 0.2 eV. Each energy had a search for lower electronic states. rev-vdW-DF2's also tested for a magnet, and the other methods have spin only where it found one. Free molecules and solids were relaxed in rev-vdW-DF2 too, in cells and meshes of their own, and each method has one cutoff for them and the slab. Atoms count as bonded within 1.22 times the sum of their covalent radii plus 0.1 Å, and hollows of different stacking aren't told apart. Wavenumbers are with the slab held still, so by the reduced mass the stretch of a bond to one of its atoms is too low, by up to about half where that atom is much the lighter.", "search": "The learned potential PET-MAD relaxed 40 starts, which were made by docking it at random sites. It then tried 16 changes to the lowest. Another learned potential relaxed 48 more starts. DFT relaxed 5 of the proposed structures.", "known_errors": ["Against 9 binding energies of H, O and small molecules on Ru, Rh and Ir, derived from measurements, the mean absolute error was 0.33 eV (29% of the mean size) in rev-vdW-DF2, 0.49 (43%) in r²SCAN+rVV10, 0.33 (29%) in optB88-vdW and 0.29 (25%) in RPBE. In rev-vdW-DF2, all of them were too strong. RPBE's error is mostly that of NH₃ and two alkanes, which it binds too weakly or not at all. In rev-vdW-DF2, 7 differences between them of over 0.2 eV (0.61 on average) were 25% off, and 100% had the right sign. So rev-vdW-DF2 missed our pass mark (0.2 eV and 25%, with differences under 50% off and 85% right in sign). Trends between faces are barely tested. No measured case had a halogen, a precursor or a large ligand, or was on Mo or a compound.", "A random 75 early fragments were searched again, about three times as hard and from another seed. In rev-vdW-DF2 that found a state over 0.1 eV lower (3% of a mean formation energy) in 6 of them, by at most 0.8 eV. The larger ones among them had had about 50 to 65 starts on PET-MAD, where later ones have 112."], "adsorption_energy_eV": {"reaction": "NO(g) → NO*", "unpaired_electrons_in_the_gas": 1, "rev-vdW-DF2": -2.85, "r²SCAN+rVV10": -2.87, "optB88-vdW": -2.78, "RPBE": -2.42, "range": "0.45 eV, 16% of their mean size (0.09 eV without RPBE)", "signs": "agree"}, "formation_energy_eV": {"reaction": "NH3(g) + H2O(g) → NO* + 2.5 H2(g)", "rev-vdW-DF2": 1.36, "r²SCAN+rVV10": 1.59, "optB88-vdW": 1.32, "RPBE": 1.68, "range": "0.36 eV, 24% of their mean size (0.27 eV without RPBE)", "signs": "agree"}, "desorption": {"about": "Whole, by detailed balance with an ideal gas, assuming that every collision sticks with no barrier, on 15 sites a nm². It may react sooner. The adsorbate's atoms vibrate harmonically on a rigid slab, with imaginary modes and those under 50 cm⁻¹ raised to that, which understates the entropy of what is loosely bound.", "°C": [200, 300, 400], "rev-vdW-DF2_zero_point_change_on_adsorbing_eV": 0.08, "free_energy_of_adsorption_at_10_Pa_eV": {"rev-vdW-DF2": [-1.66, -1.42, -1.19], "r²SCAN+rVV10": [-1.68, -1.44, -1.21], "optB88-vdW": [-1.59, -1.35, -1.12], "RPBE": [-1.23, -0.99, -0.76]}, "log10_rate_constant_per_s": {"rev-vdW-DF2": [-13.5, -8.4, -4.8], "r²SCAN+rVV10": [-13.7, -8.6, -5.0], "optB88-vdW": [-12.8, -7.8, -4.3], "RPBE": [-8.9, -4.6, -1.6], "range": [4.8, 4.0, 3.4], "range_without_RPBE": [0.9, 0.8, 0.7]}}, "in_rev-vdW-DF2": {"bonded": "N to 1 Ru", "bonds_to_the_slab_Å": {"N1–Ru(s)": [1.77]}, "own_bonds_Å": {"N1–O2": 1.17}, "bader_charge_e": -0.34, "bader_charges_e": {"N1": 0.04, "O2": -0.38}, "work_function_eV": {"clean": 4.91, "with_it": 5.0}, "d_band_centre_of_the_bonded_atoms_when_clean_eV": -0.83, "largest_move_of_a_slab_atom_Å": 0.31, "wavenumbers_cm-1": "53 54 373 426 503 1767", "poses_and_their_eV_above_it_on_the_structures_mesh": [["N to 1 Ru", 0.0], ["N to 2 Ru", 0.1], ["N to 2 Ru; O to 1 Al and 1 Ru", 0.21], ["N to 1 Al and 2 Ru; O to 1 Al", 0.23]], "structure_Å": "N1 0.00 0.00 2.05; O2 0.00 0.00 3.22; Ru(s) 0.00 0.00 0.28"}, "run_times": ["a search for a fragment's poses with the learned potential PET-MAD (66 atoms): 165 s on 16 vCPUs (Intel Xeon).", "relaxations with a learned potential, and not DFT (66 atoms): 5 s on one shared H100.", "rev-vdW-DF2 relaxation of a slab, 6 runs (64 to 66 atoms): 22 to 91 s each on 16 vCPUs (AMD EPYC, Intel Xeon).", "rev-vdW-DF2 single point on a slab, with a search for lower electronic states, 4 runs (64 to 66 atoms): 40 to 566 s each on 16 vCPUs (Intel Xeon).", "r²SCAN+rVV10 single point on a slab, with a search for lower electronic states, 2 runs (64 to 66 atoms): 60 to 111 s each on 16 vCPUs (AMD EPYC).", "optB88-vdW single point on a slab, with a search for lower electronic states, 2 runs (64 to 66 atoms): 53 to 61 s each on 16 vCPUs (Intel Xeon).", "RPBE single point on a slab, with a search for lower electronic states, 2 runs (64 to 66 atoms): 22 to 47 s each on 16 vCPUs (Intel Xeon).", "rev-vdW-DF2 force constants of an adsorbate by finite differences in the DFT code (66 atoms): 149 s on 16 vCPUs (AMD EPYC)."]}